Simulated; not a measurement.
{"series": "Exchange of NMe2 in Sn(NMe2)4 with a co-reactant, in the gas", "what_changes": "the co-reactant", "about": "These values are gathered from the members' own records, and the series may have further members that aren't given here. A pair of members is compared in the methods that have both. The methods disagree on it if two put it in opposite orders, each by more than any stated margin, and it's otherwise too close to tell if one is within that margin. Signs are counted likewise. A percentage is null where the mean size is within the margin. Agreement between methods doesn't show that they're right.", "quantities": [{"quantity": "the reaction's enthalpy at 298 K, in kJ/mol", "methods_and_checks": ["Single points, in Gaussian bases, on PBE0-D3(BJ) structures, with shared vibrational and spin–orbit terms. CCSD(T) is in a triple-zeta basis, with MP2's correction to quadruple zeta. A member may never have been made. The check that follows covers only the members that are marked as within it. On 30 measured exchange enthalpies (nearly all the mean, per ligand, of replacing all of a centre's halides, methyls or hydrides with HF or water), ωB97M-V is off by a mean of 5 kJ/mol (11%), and passes the marks that were set beforehand."], "members": [{"member": "HF, which leaves F on the centre and gives H–NMe2", "ωB97M-V": -65.3, "PBE0-D3(BJ)": -63.4, "r²SCAN-D4": -73.6, "ωB97M(2)": -63.8, "CCSD(T)": -55.3}, {"member": "NH3, which leaves NH2 on the centre and gives H–NMe2", "ωB97M-V": 0.6, "PBE0-D3(BJ)": -0.3, "r²SCAN-D4": -0.8, "ωB97M(2)": 1.3, "CCSD(T)": 2.8}, {"member": "H2O, which leaves OH on the centre and gives H–NMe2", "ωB97M-V": -23.6, "PBE0-D3(BJ)": -23.0, "r²SCAN-D4": -29.4, "ωB97M(2)": -24.0, "CCSD(T)": -19.2}, {"member": "H2S, which leaves SH on the centre and gives H–NMe2", "ωB97M-V": -60.8, "PBE0-D3(BJ)": -69.1, "r²SCAN-D4": -66.7, "ωB97M(2)": -61.1, "CCSD(T)": -58.0}], "agreement": {"margin": 4.0, "all methods": {"on_each_member's_sign": {"agree": 3, "disagree": 0, "too_close_to_tell": 1}, "on_each_pair's_order": {"agree": 5, "disagree": 1}}, "PBE0-D3(BJ) against ωB97M-V": {"on_each_member's_sign": {"agree": 3, "disagree": 0, "too_close_to_tell": 1}, "on_each_pair's_order": {"agree": 5, "disagree": 1}, "mean_difference": -1.67, "mean_absolute_difference_as_percent_of_the_mean_size": 7.8, "mean_absolute_difference_in_changes_between_members_as_percent_of_their_mean_size": 13.7}, "r²SCAN-D4 against ωB97M-V": {"on_each_member's_sign": {"agree": 3, "disagree": 0, "too_close_to_tell": 1}, "on_each_pair's_order": {"agree": 6, "disagree": 0}, "mean_difference": -5.35, "mean_absolute_difference_as_percent_of_the_mean_size": 14.2, "mean_absolute_difference_in_changes_between_members_as_percent_of_their_mean_size": 8.9}, "ωB97M(2) against ωB97M-V": {"on_each_member's_sign": {"agree": 3, "disagree": 0, "too_close_to_tell": 1}, "on_each_pair's_order": {"agree": 5, "disagree": 0, "too_close_to_tell": 1}, "mean_difference": 0.375, "mean_absolute_difference_as_percent_of_the_mean_size": 1.9, "mean_absolute_difference_in_changes_between_members_as_percent_of_their_mean_size": 2.9}, "CCSD(T) against ωB97M-V": {"on_each_member's_sign": {"agree": 3, "disagree": 0, "too_close_to_tell": 1}, "on_each_pair's_order": {"agree": 5, "disagree": 0, "too_close_to_tell": 1}, "mean_difference": 4.85, "mean_absolute_difference_as_percent_of_the_mean_size": 12.9, "mean_absolute_difference_in_changes_between_members_as_percent_of_their_mean_size": 10.6}}}, {"quantity": "the saddle point's enthalpy over the separate reactants at 298 K, in kJ/mol", "methods_and_checks": ["Single points, in Gaussian bases, on PBE0-D3(BJ) structures, with shared vibrational and spin–orbit terms. CCSD(T) is in a triple-zeta basis, with MP2's correction to quadruple zeta. A member may never have been made. The check that follows covers only the members that are marked as within it. A check on 9 measured activation energies (of β-hydride elimination from alkyls of B, Al and Ga, and of the decay of SiH4, Si2H6 and GeH4) missed its marks, as only 5 gave a saddle in PBE0. With ωB97M-V added for such saddles, 9 of the same cases give one, and ωB97M-V is off by a mean of 10 kJ/mol (6.3%), and most on Si2H6, whose saddle lies under its products. Its changes between like molecules are 83% off, and too few are clear for a verdict. Any complex of the two reactants isn't calculated here. Where a Lewis acid meets a base such as NH3 or H2O, the barrier from their complex can be higher by 100 kJ/mol or more."], "members": [{"member": "HF, which leaves F on the centre and gives H–NMe2", "note": "The saddle lies below the separate reactants, which first bind to each other.", "ωB97M-V": -55.1, "PBE0-D3(BJ)": -59.1, "r²SCAN-D4": -68.4, "ωB97M(2)": -52.7, "CCSD(T)": -48.4}, {"member": "NH3, which leaves NH2 on the centre and gives H–NMe2", "ωB97M-V": 36.4, "PBE0-D3(BJ)": 25.1, "r²SCAN-D4": 17.5, "ωB97M(2)": 38.1, "CCSD(T)": 39.0}, {"member": "H2O, which leaves OH on the centre and gives H–NMe2", "note": "The saddle lies below the separate reactants, which first bind to each other.", "ωB97M-V": -3.8, "PBE0-D3(BJ)": -9.9, "r²SCAN-D4": -20.3, "ωB97M(2)": -2.0, "CCSD(T)": 0.7}, {"member": "H2S, which leaves SH on the centre and gives H–NMe2", "note": "The saddle lies below the separate reactants, which first bind to each other.", "ωB97M-V": -2.4, "PBE0-D3(BJ)": -19.6, "r²SCAN-D4": -20.6, "ωB97M(2)": -2.4, "CCSD(T)": -3.4}], "agreement": {"margin": 4.0, "all methods": {"on_each_member's_sign": {"agree": 2, "disagree": 0, "too_close_to_tell": 2}, "on_each_pair's_order": {"agree": 5, "disagree": 0, "too_close_to_tell": 1}}, "PBE0-D3(BJ) against ωB97M-V": {"on_each_member's_sign": {"agree": 2, "disagree": 0, "too_close_to_tell": 2}, "on_each_pair's_order": {"agree": 5, "disagree": 0, "too_close_to_tell": 1}, "mean_difference": -9.65, "mean_absolute_difference_as_percent_of_the_mean_size": 39.5, "mean_absolute_difference_in_changes_between_members_as_percent_of_their_mean_size": 16.2}, "r²SCAN-D4 against ωB97M-V": {"on_each_member's_sign": {"agree": 2, "disagree": 0, "too_close_to_tell": 2}, "on_each_pair's_order": {"agree": 5, "disagree": 0, "too_close_to_tell": 1}, "mean_difference": -16.7, "mean_absolute_difference_as_percent_of_the_mean_size": 68.5, "mean_absolute_difference_in_changes_between_members_as_percent_of_their_mean_size": 6.7}, "ωB97M(2) against ωB97M-V": {"on_each_member's_sign": {"agree": 2, "disagree": 0, "too_close_to_tell": 2}, "on_each_pair's_order": {"agree": 5, "disagree": 0, "too_close_to_tell": 1}, "mean_difference": 1.48, "mean_absolute_difference_as_percent_of_the_mean_size": 6.0, "mean_absolute_difference_in_changes_between_members_as_percent_of_their_mean_size": 2.6}, "CCSD(T) against ωB97M-V": {"on_each_member's_sign": {"agree": 2, "disagree": 0, "too_close_to_tell": 2}, "on_each_pair's_order": {"agree": 5, "disagree": 0, "too_close_to_tell": 1}, "mean_difference": 3.2, "mean_absolute_difference_as_percent_of_the_mean_size": 15.1, "mean_absolute_difference_in_changes_between_members_as_percent_of_their_mean_size": 9.1}}}]}